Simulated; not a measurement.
{"formula": "AuI", "space_group": "Cmme", "property": "refractive index and optical absorption", "method": {"name": "r²SCAN+rVV10 by independent particles, moved to HSE06's gap, without excitons, local fields, phonons or spin–orbit coupling", "program": "dft", "known_error": "In our tests on 54 crystals with direct gaps over 1.2 eV, it missed the refractive index measured below the gap by 3% on average, while Abbe numbers were about a quarter too high, and absorption near the edge was often only half the measured."}, "notes": ["Local fields would lower the index and the absorption most for light polarised perpendicular to its layers. In our tests on four layered semiconductors, that index less the one within the layers was 0.2 to 0.6 too high, so a large birefringence may be half the real one, and a small one many times too small or of the wrong sign. If p, d or f levels of Au and I form a band edge, spin–orbit coupling mixes them, which can brighten a weak or forbidden transition, though not one that parity forbids, and can shrink the spread between polarisations.", "The onsets share the error of HSE06's gap. In our tests on 150 semiconductors to which it gave 1 to 4 eV, HSE06 missed the measured gap by 0.3 eV on average, and was up to about 1 eV too narrow in ionic ones.", "Coordinates of k are in the reciprocal axes of the conventional cell.", "The remaining notes are on the crystal's structure and ground state.", "In our tests on compounds of Rh, Ir, Pd, Pt or Au with oxygen or a halogen, the gap in r²SCAN+rVV10 was typically 30 to 50% narrower than HSE06's, which may itself be too wide.", "With spin–orbit coupling a gap in r²SCAN+rVV10 is usually too narrow, so it needn't be nearer the real one than the gap without."], "caution": "Some of these results are doubtful; see the notes after them.", "structure": {"cell": {"a": 5.789, "b": 6.155, "c": 7.219}, "sites": [["Au", "4e", 0.25, 0.25, 0], ["I", "4g", 0, 0.25, 0.3048]], "relaxed_in": "r²SCAN+rVV10", "starting_structure": "a calculated one from the Alexandria database"}, "values": {"refractive_index_at_long_wavelengths": 2.57, "electronic_permittivity": 6.61, "refractive_index_at_589_nm": 2.79, "refractive_index_at_589_nm_by_polarisation": {"along a": 2.89, "along b": 2.61, "along c": 2.86}, "birefringence_at_long_wavelengths": 0.253, "birefringence_at_589_nm": 0.277, "abbe_number": null, "onset_of_direct_absorption_at_1_per_μm_eV": 3.07, "onset_above_band_gap_eV": 1.16, "onset_of_direct_absorption_at_10_per_μm_eV": 3.29, "direct_absorption_at_589_nm_per_μm": 0, "efficiency_of_an_ideal_solar_cell_0.5_μm_thick_by_direct_absorption_percent": 2.6}, "ground_state": {"method": "r²SCAN+rVV10", "program": "dft", "energy_above_hull_meV_per_atom": 6, "magnetic_order": "none"}, "notes_on_the_results": {"notes": ["Every transition is moved up by 0.68 eV, which makes the least direct gap 2.73 eV, as in HSE06. The band gap in HSE06 is 1.91 eV, and without phonons nothing is absorbed between the two.", "The transition across r²SCAN+rVV10's least direct gap, at a point near k = (0.84, 0.01, 0), is weak: its Kane energy 2|p|²/m is 0.03 eV, as a mean over polarisations (0.00 along a, 0.00 along b and 0.09 along c). The first transition at that point whose mean Kane energy is 1 eV or more lies 0.59 eV higher.", "Direct absorption that is under 1 per μm, but can still matter in a thick piece, begins at the least direct gap of 2.73 eV.", "Some polarisation reaches 1 per μm at 3.03 eV, and at 3.16 eV all of them do, a spread of 0.13 eV. By axis, it is first reached at 3.03 eV along a, 3.11 eV along b and 3.16 eV along c.", "Up to 10 eV, the mean ε₂, smoothed by 0.1 eV, has peaks of 12 at 4.1 eV and 10 at 5.0 eV.", "The mean index rises by 0.2076 from 656 to 486 nm, for an Abbe number of 8.6, which doesn't count, since the crystal absorbs at or near those wavelengths.", "Sunlight (AM1.5G) offers 16.7 mA/cm² above the band gap of 1.91 eV, of which a film 500 nm thick on a mirror, with no reflection at its front, absorbs 1.8 by direct transitions. With only the radiative loss of a perfect absorber with that gap, a film's efficiency would be 2.6%. With so indirect a gap a real film also absorbs with a phonon's help, as silicon does, and could be far more efficient.", "Spin–orbit coupling, which is left out, narrows the least direct gap by 0.23 eV, and may move the onsets by as much.", "The remaining notes are on the crystal's structure and ground state.", "The crystal's relaxation moved far from the starting structure.", "The crystal's relaxation began in space group C2/m with 4 atoms in the primitive cell, and ended within 0.03 Å of the higher symmetry of space group Cmme."]}, "run_times": {"this_property": ["HSE06 single point with band energies (4 atoms, 128 k-points, bands at 5 k-points): 17 s on 16 vCPUs (Intel Xeon).", "r²SCAN+rVV10 single point with independent-particle optics (4 atoms, 128 k-points, 59 bands, k·p interpolation between the k-points): 45 s on 4 vCPUs (Intel Xeon).", "r²SCAN+rVV10 single point with independent-particle optics (4 atoms, 128 k-points, 1 k-point for the optics, 9 empty bands): 16 s on 4 vCPUs (Intel Xeon).", "Together these used 8.6 vCPU-minutes."]}}